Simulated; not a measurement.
{"title": "Dissociative adsorption, on bare Pd(111): TiCl₄ dissociates at its bond to Cl", "sort": "dissociative adsorption", "process": "Steps of this sort occur in chemical vapour and atomic layer deposition. These molecules and this surface are one of many combinations that were calculated for comparison, and need not be a working process.", "equation": "TiCl₄ → TiCl₃* + Cl*", "notation": "A star marks what is bound to the surface.", "surface": "bare Pd(111)", "molecules": ["TiCl₄, titanium tetrachloride"], "series": [{"series": "on several surfaces: TiCl₄ dissociates at its bond to Cl", "what_changes": "the surface", "here": "bare Pd(111)"}, {"series": "on bare Pd(111): TiL₄ dissociates at its bond to L", "what_changes": "the ligand L", "here": "Cl"}], "method": {"slab": "The slab was cut from the bulk crystal, with 4 atomic layers. The lowest 2 are held at the bulk's places. The cell has r²SCAN+rVV10's own lattice constants. For this record DFT relaxed all but the 32 held atoms of the slab's 64 (Pd₆₄), in a periodic cell of 11.00 by 11.00 Å at 120° (1.05 nm²) that is 22.5 Å high.", "dft": "Plane-wave PAW DFT in our DFT code, with a cutoff of 510 eV (around which the plane waves fade out), a 3×3 mesh of k-points shifted from Γ by 0.5 and 0.5 of a step, Gaussian smearing of 0.2 eV and a dipole correction. Each gas is one molecule in a box, at the same cutoff. Structures were converged on r²SCAN+rVV10's own forces, to 0.03 eV/Å unless a doubt says otherwise, by our optimiser, in which a learned potential only chooses the next point. Each energy is then a single point with a search for lower electronic states, magnetic ones included. That search keeps the metal's magnetic order.", "search": "Paths were searched with the potential PET-MAD (PET-MAD-S 1.6, learned from r²SCAN without spin), with D3(BJ) added. From 6 choices of reacting atoms it relaxed 223 poses with the bonds half made, tried to climb from 32 of them to saddles, and drove the bonds from 20 other starts, and found 51 paths, repeats included. The choices were of these sorts: over one Pd atom; with the molecule's Ti brought to a Pd atom bonded to nine Pd, and its Cl to a Pd atom bonded to nine Pd; with only the ligand brought to a Pd atom bonded to nine Pd. A second learned potential made 173 further searches for saddles and relaxed 200 poses of the adsorbed gas. 10 of the lowest paths were then tried in DFT. The record gives one that runs downhill from the gas if there is one, and otherwise the lowest, preferring those without side reactions. Each saddle has a negative curvature in DFT, and was followed down on both sides. A lower path, or another reaction altogether, may exist. Any barrier between the gas and the path's start wasn't searched for in DFT.", "zero_point_terms": "They are harmonic, from the vibrations of 6 atoms at and around the reacting bonds, with all the others held. Each is for r²SCAN+rVV10's own states, and needn't suit a method whose value is between others.", "warnings": "The optimiser's points go through the program's interface for dynamics, which can warn of a trajectory's energy whenever the search jumps to an unrelated structure. A real change of electronic state at a given structure shows against its single point, and is then listed as a doubt."}, "known_errors": ["This sort of step missed our check against measurements. Against 10 barriers from the gas to the dissociation of H₂, CH₄ and NH₃ on elemental metals, derived from experiments, r²SCAN+rVV10 was off by 0.34 eV on average (55% of their mean size), and too low in 9. Of 24 differences over 0.3 eV between those cases, r²SCAN+rVV10 had the right sign in 24, and was off by 0.26 eV (35%) on average. Most of the references are for a rigid face, where ours relaxes. That of H₂ on Ru is on the way in from the gas, where ours is a later saddle. No precursor was checked.", "In 97 random steps of this kind, searched with one potential, a second search with twice the tries found a path more than 0.1 eV lower, or one with no barrier, in 16, where barriers averaged 0.9 eV. Three slower ones hadn't ended, and neither search can find a mechanism that wasn't among its routes.", "On our structures, mostly of non-metals, VASP's single points repeated 133 of r²SCAN+rVV10's barriers to 0.008 eV on average (1% of their mean size), and 159 reaction energies to 0.012 eV (1%). A finer k-mesh moved such values by under 0.01 eV on average (under 1%), and by 0.17 eV at most.", "Energies are electronic ones, extrapolated to no smearing, with no zero-point, thermal or entropy terms and no spin–orbit coupling. They hold for this slab and coverage, and the slab's size wasn't varied for this case."], "doubts": ["Some of these results are doubtful; see the notes after them."], "reacting_bonds": {"site_and_mechanism": "with only the ligand brought to a Pd atom bonded to nine Pd", "bonds_to_break": ["Ti65–Cl66"], "pairs_that_the_search_drew_together": ["Cl66–Pd53"]}, "outcome": "One saddle was found on the path.", "values": [{"quantity": "barrier", "definition": "The energy of the saddle less that of the path's start.", "eV": {"r²SCAN+rVV10": 0.13, "rev-vdW-DF2": 0.14, "RPBE": 0.18}, "agreement": "The slab's 2 methods with dispersion span 0.01 eV, or 8% of r²SCAN+rVV10's value.", "zero_point_term_to_add_eV": {"r²SCAN+rVV10": -0.01}}, {"quantity": "saddle's energy from the gas", "definition": "The energy of the saddle less that of the reactants apart. It's negative where the saddle lies below the gas's level.", "eV": {"r²SCAN+rVV10": -2.05, "rev-vdW-DF2": -1.49, "RPBE": 0.5}, "zero_point_term_to_add_eV": {"r²SCAN+rVV10": -0.02}}, {"quantity": "reverse barrier", "definition": "The energy of the saddle less that of the path's end.", "eV": {"r²SCAN+rVV10": 0.2, "rev-vdW-DF2": 0.26, "RPBE": 0.41}, "agreement": "The slab's 2 methods with dispersion span 0.06 eV, or 30% of r²SCAN+rVV10's value.", "zero_point_term_to_add_eV": {"r²SCAN+rVV10": -0.01}}, {"quantity": "largest rise", "definition": "Each method's own largest rise from one state to a later one, between the reactants and the products, among the states that it calculated. In r²SCAN+rVV10 it's from the path's start to the saddle.", "eV": {"r²SCAN+rVV10": 0.13, "rev-vdW-DF2": 0.14, "RPBE": 0.5}, "agreement": "The slab's 2 methods with dispersion span 0.01 eV, or 8% of r²SCAN+rVV10's value.", "zero_point_term_to_add_eV": {"r²SCAN+rVV10": -0.01}}, {"quantity": "adsorption energy", "definition": "The energy of the path's start less that of the reactants apart. It's negative where the gas binds, before it reacts. Only places near the reacting sites were searched.", "eV": {"r²SCAN+rVV10": -2.18, "rev-vdW-DF2": -1.63, "RPBE": 0.32}, "zero_point_term_to_add_eV": {"r²SCAN+rVV10": 0.0}}, {"quantity": "reaction energy", "definition": "The energy of the path's end less that of the reactants apart. It's negative where the step releases energy. The product is the minimum in which this path ends, and may not be the lowest.", "eV": {"r²SCAN+rVV10": -2.26, "rev-vdW-DF2": -1.75, "RPBE": 0.09}, "zero_point_term_to_add_eV": {"r²SCAN+rVV10": -0.01}}, {"quantity": "reaction energy to the lowest product found", "definition": "The same equation's energy, to the lowest product of a separate search over sites and conformers, which a learned potential proposed and DFT relaxed. No path to that product was calculated. This case's series take this value. Its route or site, before it relaxed: over one Pd atom. In it Ti65 is bonded to Cl68, Cl67, Cl69, Pd49, Pd52 and Pd64; Cl66 is bonded to Pd57, Pd62 and Pd58.", "eV": {"r²SCAN+rVV10": -2.41, "rev-vdW-DF2": -1.89, "RPBE": 0.08}}], "rate_constants": {"about": "log₁₀ of rates in s⁻¹ over one saddle at one site, by harmonic transition-state theory. Each takes its method's energies, and r²SCAN+rVV10's quantum vibrations of the atoms that the zero-point terms cover, with those under 50 cm⁻¹ raised to that. The spread is that of the methods with dispersion. It isn't the whole error, since tunnelling, other paths, anharmonic motion and the other atoms' entropy are left out. None is given where a barrier is too low for the theory, or from a molecule that the method binds by under 3kT. They haven't been checked against measurements, and aren't rates of growth or etching.", "tables": [{"of": "From the path's start over the saddle. The molecule can desorb instead, so this doesn't rank gases by how readily they react.", "rates": [{"celsius": 100, "log10_per_second": {"r²SCAN+rVV10": 11.3, "rev-vdW-DF2": 11.1, "RPBE": null}, "spread_in_decades": 0.2}, {"celsius": 200, "log10_per_second": {"r²SCAN+rVV10": 11.6, "rev-vdW-DF2": 11.5, "RPBE": null}, "spread_in_decades": 0.1}, {"celsius": 300, "log10_per_second": {"r²SCAN+rVV10": 11.9, "rev-vdW-DF2": 11.7, "RPBE": null}, "spread_in_decades": 0.2}, {"celsius": 400, "log10_per_second": {"r²SCAN+rVV10": 12.0, "rev-vdW-DF2": 11.9, "RPBE": null}, "spread_in_decades": 0.1}]}, {"of": "Backwards from the path's end over the saddle.", "rates": [{"celsius": 100, "log10_per_second": {"r²SCAN+rVV10": 9.4, "rev-vdW-DF2": 8.6, "RPBE": 6.6}, "spread_in_decades": 0.8}, {"celsius": 200, "log10_per_second": {"r²SCAN+rVV10": 10.0, "rev-vdW-DF2": 9.3, "RPBE": 7.8}, "spread_in_decades": 0.7}, {"celsius": 300, "log10_per_second": {"r²SCAN+rVV10": 10.4, "rev-vdW-DF2": 9.8, "RPBE": 8.5}, "spread_in_decades": 0.6}, {"celsius": 400, "log10_per_second": {"r²SCAN+rVV10": 10.6, "rev-vdW-DF2": 10.2, "RPBE": 9.1}, "spread_in_decades": 0.4}]}]}, "notes": ["In the potential, 2 of the 51 paths that were found reached the product with no saddle.", "In rev-vdW-DF2 the atoms' moments differ much from r²SCAN+rVV10's in the surface before the step, the path's start, the saddle and the path's end.", "In RPBE the atoms' moments differ much from r²SCAN+rVV10's in the surface before the step, the path's start, the saddle and the path's end."], "states": {"about": "All of these are r²SCAN+rVV10's, unless a key names another method. An atom's number is its place in the cell, and a bonded neighbour is any atom within about 1.3 times the sum of the covalent radii, which at a saddle can be a mere contact. Energies count from the surface before the step, with any arriving gas far away. An imaginary wavenumber is from DFT's curvature along a direction that the optimiser's model gave, so its size is a lower limit. Atoms' moments are Hirshfeld's. Where a molecule has no bound empty level, its LUMO is a state of its box. A d band's centre is taken from 10 eV below the Fermi level to 5 eV above. The dipole is the whole cell's, and is positive where its positive end is on top.", "in_order": [{"state": "the surface before the step", "is": "a minimum", "bonded_neighbours_Å": {"Pd53": "9 Pd at 2.75 to 2.76"}, "bader_charges_e": {"Pd53": -0.04}, "moments_muB": {"cell": 25.02, "Pd53": 0.33}, "work_function_eV": 5.27, "d_band_centres_from_the_fermi_level_eV": {"Pd53": -1.94}, "cell's_moment_by_method_muB": {"r²SCAN+rVV10": 25.0, "rev-vdW-DF2": 0.0, "RPBE": 0.0}, "dipole_e_Å": 0.0}, {"state": "the arriving gas", "is": "a molecule of TiCl₄", "lengths_Å": {"Ti65–Cl66": 2.17}, "bonded_neighbours_Å": {"Ti65": "Cl69 2.17, Cl67 2.17, Cl68 2.17, Cl66 2.17", "Cl66": "Ti65 2.17"}, "bader_charges_e": {"Ti65": 2.03, "Cl66": -0.51}, "homo_lumo_gap_eV": {"r²SCAN+rVV10": 4.07}}, {"state": "the path's start", "is": "a minimum", "energy_eV": -2.18, "lengths_Å": {"Ti65–Cl66": 2.37, "Cl66–Pd53": 2.43}, "bonded_neighbours_Å": {"Pd53": "Cl66 2.43, 9 Pd at 2.75 to 2.82, Ti65 2.80", "Ti65": "Pd52 2.28, Pd53 2.80, Pd49 3.10, Pd56 3.22, Cl68 2.35, Cl69 2.36, Cl66 2.37, Cl67 2.45", "Cl66": "Ti65 2.37, Pd53 2.43"}, "bader_charges_e": {"Pd53": 0.0, "Ti65": 1.84, "Cl66": -0.53, "sum over the atoms from the gas": -0.34}, "moments_muB": {"cell": 24.62, "Pd53": 0.26, "Ti65": -0.07, "Cl66": 0.03}, "work_function_eV": 5.46, "dipole_e_Å": -0.11, "other_bonds_since_the_reactants": "Pd49–Ti65, Pd49–Cl68, Pd52–Ti65, Pd53–Ti65, Pd56–Ti65, Pd56–Cl69 and Pd63–Cl67 formed"}, {"state": "the saddle", "is": "a saddle", "energy_eV": -2.05, "lengths_Å": {"Ti65–Cl66": 2.85, "Cl66–Pd53": 2.45}, "imaginary_wavenumber_per_cm": 85, "bonded_neighbours_Å": {"Pd53": "Cl66 2.45, Ti65 2.60, 9 Pd at 2.70 to 2.85", "Ti65": "Cl68 2.29, Cl69 2.31, Cl67 2.39, Cl66 2.85, Pd52 2.34, Pd53 2.60, Pd49 2.82", "Cl66": "Pd53 2.45, Pd54 2.61, Pd58 2.68, Ti65 2.85"}, "bader_charges_e": {"Pd53": -0.04, "Ti65": 1.81, "Cl66": -0.5, "sum over the atoms from the gas": -0.33}, "moments_muB": {"cell": 24.53, "Pd53": 0.17, "Ti65": -0.08, "Cl66": 0.05}, "work_function_eV": 5.42, "dipole_e_Å": -0.08, "other_bonds_since_the_reactants": "Pd49–Ti65, Pd49–Cl68, Pd52–Ti65, Pd53–Ti65, Pd54–Cl66, Pd56–Cl69, Pd58–Cl66 and Pd63–Cl67 formed"}, {"state": "the path's end", "is": "a minimum", "energy_eV": -2.26, "lengths_Å": {"Ti65–Cl66": 4.23, "Cl66–Pd53": 2.48}, "bonded_neighbours_Å": {"Pd53": "Cl66 2.48, 9 Pd at 2.72 to 2.88", "Ti65": "Cl69 2.21, Cl67 2.28, Cl68 2.28, Pd52 2.30, Pd49 2.77, Pd64 2.85", "Cl66": "Pd58 2.41, Pd54 2.44, Pd53 2.48"}, "bader_charges_e": {"Pd53": 0.08, "Ti65": 1.83, "Cl66": -0.41, "sum over the atoms from the gas": -0.21}, "moments_muB": {"cell": 24.14, "Pd53": 0.28, "Ti65": -0.06, "Cl66": 0.09}, "work_function_eV": 5.5, "dipole_e_Å": -0.13, "other_bonds_since_the_reactants": "Pd49–Ti65, Pd49–Cl68, Pd52–Ti65, Pd54–Cl66, Pd58–Cl66, Pd63–Cl67 and Pd64–Ti65 formed"}]}, "structures": {"about": "Positions in Å of the reacting groups and the atoms that hold them, with the vacuum along +z. The slab is periodic in its plane, so two bonded atoms may be printed a cell apart. The minima and saddles are r²SCAN+rVV10's.", "the path's start": "Pd49 -0.02 6.36 12.81; Pd52 1.38 3.94 12.61; Pd53 2.78 6.37 12.81; Pd54 1.39 8.76 12.73; Pd56 4.18 3.95 12.81; Pd58 4.15 8.75 12.73; Pd63 0.03 1.61 12.84; Pd64 -1.41 3.97 12.72; Ti65 1.70 4.66 14.74; Cl66 2.92 6.64 15.22; Cl67 0.45 2.59 15.09; Cl68 -0.28 5.82 15.22; Cl69 3.67 3.43 15.19", "the saddle": "Pd49 -0.04 6.34 12.81; Pd52 1.38 3.93 12.63; Pd53 2.76 6.29 12.70; Pd54 1.35 8.76 12.77; Pd56 4.17 3.94 12.83; Pd58 4.17 8.75 12.77; Pd63 0.04 1.62 12.85; Pd64 -1.42 3.97 12.72; Ti65 1.62 5.03 14.68; Cl66 2.69 7.67 14.73; Cl67 0.61 2.91 15.12; Cl68 -0.25 6.18 15.35; Cl69 3.73 4.36 15.32", "the path's end": "Pd49 -0.02 6.33 12.83; Pd52 1.42 3.94 12.69; Pd53 2.77 6.30 12.77; Pd54 1.32 8.78 12.76; Pd56 4.14 3.95 12.75; Pd58 4.19 8.76 12.74; Pd63 0.00 1.59 12.79; Pd64 -1.40 3.96 12.74; Ti65 0.55 4.42 14.76; Cl66 2.78 8.02 14.56; Cl67 -0.55 2.49 15.24; Cl68 -0.62 6.30 15.32; Cl69 2.43 4.39 15.93"}, "notes_on_the_results": {"doubts": ["r²SCAN+rVV10 makes this slab magnetic, which is probably an artefact of the functional, and an adsorbate that quenches its moments pays for that."]}, "run_times": ["search for the step's paths with the learned potential PET-MAD and D3(BJ) (69 atoms): 1,697 s on 16 vCPUs (AMD EPYC).", "first guesses at the step's saddles with the learned potential PET-MAD and D3(BJ) (69 atoms): 262 s on 16 vCPUs (Intel Xeon).", "searches for saddles and their ends with a learned potential, and not DFT, 3 runs (69 atoms): 13 to 20 s each on one shared H100.", "turning groups about their bonds, with no energies: 2 s on 4 vCPUs (Intel Xeon).", "relaxations with a learned potential, and not DFT, 2 runs (69 atoms): 16 to 24 s each on one shared H100.", "checks of the proposed structures with the learned potential PET-MAD and D3(BJ), 2 runs (69 atoms): 16 to 112 s each on 8 vCPUs (AMD EPYC, Intel Xeon).", "r²SCAN+rVV10 relaxation in our DFT code, with the learned potential PET-MAD choosing the steps, 9 runs (64 to 69 atoms): 420 to 1,552 s each on 16 vCPUs (AMD EPYC, Intel Xeon).", "r²SCAN+rVV10 single point in our DFT code, with a search for lower electronic states, 12 runs (64 to 69 atoms): 298 to 1,238 s each on 16 vCPUs (AMD EPYC, AMD EPYC 9755, Intel Xeon, Intel Xeon 6975P-C, Intel Xeon Platinum 8259CL).", "r²SCAN+rVV10 relaxation of a molecule in our DFT code, with the learned potential PET-MAD choosing the steps (5 atoms): 15 s on 8 vCPUs (AMD EPYC).", "r²SCAN+rVV10 single point of a molecule in our DFT code, with a search for lower electronic states (5 atoms): 28 s on 8 vCPUs (AMD EPYC).", "r²SCAN+rVV10 search for saddles and their ends in our DFT code, with the learned potential PET-MAD choosing the steps (69 atoms): 18,703 s on 16 vCPUs (AMD EPYC).", "search for the lowest product with the learned potential PET-MAD and D3(BJ) (69 atoms): 420 s on 16 vCPUs (AMD EPYC).", "rev-vdW-DF2 single point in our DFT code, with a search for lower electronic states, 2 runs (64 to 69 atoms): 165 to 326 s each on 16 vCPUs (AMD EPYC, Intel Xeon).", "RPBE single point in our DFT code, with a search for lower electronic states, 2 runs (64 to 69 atoms): 376 to 584 s each on 16 vCPUs (Intel Xeon).", "rev-vdW-DF2 single point of a molecule in our DFT code, with a search for lower electronic states (5 atoms): 15 s on 8 vCPUs (AMD EPYC).", "RPBE single point of a molecule in our DFT code, with a search for lower electronic states (5 atoms): 8 s on 8 vCPUs (AMD EPYC).", "rev-vdW-DF2 single points on 3 structures in our DFT code, with a search for lower electronic states (69 atoms): 1,122 s on 16 vCPUs (Intel Xeon).", "RPBE single points on 3 structures in our DFT code, with a search for lower electronic states (69 atoms): 619 s on 16 vCPUs (AMD EPYC).", "r²SCAN+rVV10 force constants by finite differences in our DFT code, 4 runs (64 to 69 atoms): 639 to 3,836 s each on 16 vCPUs (Intel Xeon).", "r²SCAN+rVV10 force constants by finite differences in our DFT code (5 atoms): 82 s on 8 vCPUs (AMD EPYC)."]}